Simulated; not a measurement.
{"material": "perovskite BaZrO₃ with 1 Sc for Zr and 1 Nb for Zr in 8 formula units, in the lowest arrangement found, stress-free", "wanted": "its permittivity, soft modes and gap, as a capacitor's dielectric", "series": ["perovskite BaMO₃ with 1 Sc for M and 1 Nb for M in 8 formula units, in the lowest arrangement found, stress-free: M changes", "perovskite BaZrO₃ with 1 M for Zr and 1 Nb for Zr in 8 formula units, in the lowest arrangement found, stress-free: M changes", "perovskite BaZrO₃ with 1 Sc for Zr and 1 M for Zr in 8 formula units, in the lowest arrangement found, stress-free: M changes", "perovskite BaZrO₃ with 1 Sc for Zr in 8 formula units, made neutral, in the lowest arrangement found, stress-free: what makes it neutral changes", "perovskite AZrO₃ with 1 Sc for Zr and 1 Nb for Zr in 8 formula units, in the lowest arrangement found, stress-free: A changes"], "method": "Plane-wave PAW DFT in VASP 6.6.1 (a patched build, r10 and r13), at 0 K and without spin, in a neutral periodic cell, Ba₈Zr₆ScNbO₂₄. It has a cutoff of 600 eV, mostly the GW potentials, a correction for Pulay stress, and 8 k-points, moved a quarter of a step off Γ. The learned potential PET-MAD relaxed all 3 distinct arrangements of the added and missing atoms. It then searched for distortions from 40 shaken starts, and PBEsol relaxed its lowest 2 minima and went on from the lowest. As the cell repeats, its added Nb and Sc atoms form endless rows of sites under 4 Å apart. Each functional relaxed the atoms and the lattice itself, and went on downhill wherever a vibration at Γ was unstable, alone or with a strain, whose stiffness was taken from the learned potential. So only distortions with this cell's period were tried. Force constants are by central differences: along all 117 directions in PBEsol, and along the soft and polar ones (23 in r²SCAN+rVV10 and 23 in the LDA) in the others, with PBEsol's between the rest. Optical permittivities and Born charges are by perturbation theory, which VASP doesn't have for meta-GGAs. So each permittivity that is labelled r²SCAN+rVV10 has that functional's structure and forces, but PBEsol's optical part and Born charges on that structure. For fields of 1 MV/cm, the atoms are relaxed at fixed strain under the field's forces on their zero-field Born charges, with the symmetry that the field leaves. Gaps are on a finer mesh through Γ. A hybrid's is for the r²SCAN+rVV10 structure, as PBEsol's gap there plus the hybrid's change from it on a coarse mesh. The dielectric-dependent hybrid is PBE0 with its share of exact exchange set to 1 over PBEsol's mean optical permittivity there. In PBEsol and the LDA the force constants and the relaxations in a field have a real-space grid twice as fine as the structure's, since the force on Zr is sensitive to it.", "definitions": "Permittivities are relative and at fixed strain, for one domain with classical ions at 0 K, and have no part from moving walls, hopping defects or carriers. a, b and c are the conventional axes of the ideal perovskite structure, as this cell deforms them. Where it shears them, values along a, b and c are along the three perpendicular directions that lie nearest to them. A mean is a third of the trace. A numerical range is for every force constant being 0.1 eV/Å² stiffer or softer, and a permittivity is given as over a value where a direction that carries a dipole is too flat to resolve. The permittivity between two fields is the change in electric displacement over the change in field, each applied to the relaxed cell. An axis's soft mode is the lowest transverse vibration that gives at least a tenth of the ions' permittivity along it, or else the one that gives most. Where several give about a tenth, a slight change in the forces can change which that is. A negative frequency is an imaginary one. A polar distortion is one that allows a polarisation which the ions on their ideal sites wouldn't, and may be only a dopant's off-centring. Shifts are from the nearest ideal sites, less the anions' mean shift. Their polarisation has no part from the electrons, and includes that of the atoms that move around a dopant or vacancy, which isn't ferroelectricity. Space groups hold within 0.012 Å, and coordinations are Hoppe's effective ones. A cell's framework is the bonds of the cations on Zr's sites, up to 1.3 times each one's mean length. The cell counts as its phase while it keeps most of the ideal framework's bonds, gains few others, and keeps roughly its shape, so it may be tilted, distorted, or rebuilt around a dopant.", "known_errors": ["Against measurements, where the first method is judged by marks that were set beforehand. In these checks alone, a cell with any polar distortion counts as having a 1/ε of 0, since none of the measured crystals is ferroelectric.", "1/ε of zirconates, hafnates, scandates and like perovskites at room temperature, in r²SCAN+rVV10, PBEsol and the LDA: 22 values are off by a mean 10%, 13% and 11%, or with signs −2.5%, −8% and −2.3% (mark 20%). That passes.", "1/ε between undoped oxides or their axes, in r²SCAN+rVV10, PBEsol and the LDA: 20 changes are off by 23%, 24% and 26% of their mean size (mark 50%); the sign is right in 20, 20 and 20 of 20 (mark 80%). That passes. Scored again afterwards, with each polar cell's own permittivity: 20 changes are off by 24%, 26% and 26% of their mean size; the sign is right in 20, 19 and 20 of 20.", "1/ε with doping or alloying, in rutile, perovskites and MgO, where Al in rutile has only a sign, in r²SCAN+rVV10, PBEsol and the LDA: 7 changes are off by 132%, 122% and 136% of their mean size (mark 50%); the sign is right in 8, 5 and 7 of 10 (mark 80%). That misses. Scored again afterwards, with each polar cell's own permittivity: 7 changes are off by 62%, 72% and 63% of their mean size; the sign is right in 8, 6 and 7 of 10.", "The permittivity in a field has no check against measurements for such oxides.", "Undoped oxides' soft modes at room temperature, in r²SCAN+rVV10, PBEsol and the LDA: 11 values are off by a mean 17%, 27% and 15%, or with signs −14%, −27% and −9% (mark 15%). That misses.", "Undoped oxides' lattice constants at room temperature, in r²SCAN+rVV10, PBEsol and the LDA: 12 values are off by a mean 0.2%, 0.3% and 1.2%, or with signs −0.2%, −0.3% and −1.2% (mark 0.5%). That passes.", "Undoped oxides' optical permittivity, which for the first method is PBEsol's on its structure, in r²SCAN+rVV10, PBEsol and the LDA: 7 values are off by a mean 15%, 16% and 15%, or with signs 15%, 16% and 15% (mark 10%). That misses.", "Undoped oxides' gaps, mostly optical ones, in HSE06, the dielectric-dependent hybrid, r²SCAN+rVV10, PBEsol and the LDA: 18 values are off by a mean 8%, 6%, 29%, 42% and 40%, or with signs −2.6%, 3.0%, −29%, −42% and −40% (mark 10%); 11 changes are off by 38%, 20%, 38%, 48% and 43% of their mean size (mark 50%); the sign is right in 10, 11, 10, 9 and 10 of 11 (mark 80%). That passes.", "A ferroelectric cell's permittivity is that of one frozen domain. So a dopant or strain that makes it more polar can lower it here, and yet raise it at room temperature, by bringing the Curie point nearer. No such permittivity has a check against measurements.", "A finer k-mesh moved a soft mode's force constant by up to 0.1 eV/Å² in rutile, anatase and SrTiO₃, which is about 3% of a permittivity of 100, and 30% of one of 1,000. Equivalent axes can differ by as much. Four cases were repeated whole on finer meshes, which moved their gaps by under 1%.", "In the first 63 repeats in Quantum ESPRESSO, with other potentials, PBEsol's 1/ε differed by a median 3%. Soft crystals differed more: KTaO₃'s permittivity was about 330 here and 2,500 there, and BaO's 109 and 75.", "A doped cell is one arrangement, and not an average over them. So the arrangement, and the cell's shape, can decide the sign of a change, and of a trend with the share.", "The learned potential slightly favours polar forms. Of the first 135 cells that were searched again from another seed, two ended lower, by 1 and 4 meV per formula unit. "], "doubts": ["Some of these results are doubtful; see the notes after them."], "static_permittivity_along_a_b_c": {"r²SCAN+rVV10": [68.9, 49.7, 68.9], "PBEsol": [78.0, 58.1, 78.0], "LDA": [61.4, 50.5, 61.4]}, "mean_static_permittivity": {"r²SCAN+rVV10": 62.5, "PBEsol": 71.4, "LDA": 57.8}, "principal_static_permittivities": {"r²SCAN+rVV10": [49.7, 68.6, 69.3], "PBEsol": [58.1, 72.8, 83.3], "LDA": [50.4, 56.8, 66.1]}, "optical_permittivity_along_a_b_c": {"PBEsol on the r²SCAN+rVV10 structure": [5.03, 5.01, 5.03], "PBEsol": [5.04, 5.01, 5.04], "LDA": [5.04, 5.0, 5.04]}, "along c (the most polarisable axis in PBEsol)": {"static_permittivity's_numerical_range": {"r²SCAN+rVV10": [65.6, 72.7], "PBEsol": [73.7, 83.0], "LDA": [58.8, 64.3]}, "permittivity_between_fields_of_±1_MV_per_cm": {"r²SCAN+rVV10": 64.7, "PBEsol": 73.9, "LDA": 60.5}, "polarisation_gained_in_each_field_uC_per_cm2": {"r²SCAN+rVV10": [5.64, 5.64], "PBEsol": [6.46, 6.46], "LDA": [5.27, 5.27]}, "energy_stored_in_each_field_J_per_cm3": {"r²SCAN+rVV10": [2.74, 2.74], "PBEsol": [3.15, 3.15], "LDA": [2.61, 2.61]}}, "soft_mode_along_a_b_c_per_cm": {"r²SCAN+rVV10": [99, 115, 99], "PBEsol": [93, 107, 93], "LDA": [105, 115, 105]}, "its_share_of_the_ions'_permittivity": {"r²SCAN+rVV10": [0.26, 0.47, 0.26], "PBEsol": [0.29, 0.51, 0.29], "LDA": [0.29, 0.41, 0.29]}, "the_cell's_lowest_and_highest_optical_vibration_per_cm": {"PBEsol": [36, 794]}, "gap_eV": {"r²SCAN+rVV10": 3.0, "PBEsol": 2.58, "LDA": 2.6, "HSE06": 4.0, "dielectric-dependent hybrid": 4.3}, "dielectric-dependent_hybrid's_share_of_exact_exchange": 0.199, "space_group": {"r²SCAN+rVV10": "C2/m", "PBEsol": "C2/m", "LDA": "C2/m"}, "a_b_c_A": {"r²SCAN+rVV10": [4.173, 4.179, 4.173], "PBEsol": [4.159, 4.159, 4.159], "LDA": [4.128, 4.124, 4.128]}, "angles_deg": {"r²SCAN+rVV10": [90.0, 90.0, 90.0], "PBEsol": [90.0, 89.9, 90.0], "LDA": [90.0, 89.9, 90.0]}, "volume_per_formula_unit_A3": {"r²SCAN+rVV10": 72.77, "PBEsol": 71.95, "LDA": 70.26}, "mean_polar_shift_of_Zr_along_a_b_c_A": {"r²SCAN+rVV10": [0.0, 0.0, 0.0], "PBEsol": [0.0, 0.0, 0.0], "LDA": [0.0, 0.0, 0.0]}, "mean_angle_at_the_anions_that_join_octahedra_deg": {"r²SCAN+rVV10": 179.3, "PBEsol": 173.1, "LDA": 171.9}, "what_explains_them_in_r²SCAN+rVV10": {"by_element": {"Ba": {"mean_bond_A": 2.951, "shortest_bond_A": 2.905, "coordination": 12.0, "largest_shift_A": 0.05, "mean_PBEsol_born_charge_along_a_b_c_e": [2.75, 2.77, 2.75]}, "Zr": {"mean_bond_A": 2.093, "shortest_bond_A": 2.074, "coordination": 6.0, "largest_shift_A": 0.0, "mean_PBEsol_born_charge_along_a_b_c_e": [6.17, 6.14, 6.17]}, "Nb": {"mean_bond_A": 2.006, "shortest_bond_A": 1.983, "coordination": 6.0, "largest_shift_A": 0.0, "mean_PBEsol_born_charge_along_a_b_c_e": [7.34, 6.94, 7.34]}, "Sc": {"mean_bond_A": 2.117, "shortest_bond_A": 2.088, "coordination": 5.9, "largest_shift_A": 0.0, "mean_PBEsol_born_charge_along_a_b_c_e": [4.77, 4.69, 4.77]}, "O": {"largest_shift_A": 0.11, "mean_PBEsol_born_charge_along_a_b_c_e": [-2.96, -2.94, -2.96]}}, "framework's_bonds": {"ideal": 48, "lost": 0, "new": 0}, "valence_edge": {"over_the_mean_potential_at_the_oxygen_cores_eV": 121.88, "elements'_shares": {"O": 0.99}}, "conduction_edge": {"over_the_mean_potential_at_the_oxygen_cores_eV": 124.88, "elements'_shares": {"Nb": 0.51, "Zr": 0.37, "O": 0.09}}}, "changes": {"from": "perovskite BaZrO₃, stress-free", "1000 over the mean static permittivity": {"r²SCAN+rVV10": -4.6, "PBEsol": -4.0, "LDA": -3.2, "methods_agree_on_the_sign": "yes"}, "the permittivity between fields of ±1 MV/cm along the most polarisable axis": {"r²SCAN+rVV10": 16.3, "PBEsol": 17.7, "LDA": 10.7, "methods_agree_on_the_sign": "yes"}, "the gap, in eV": {"r²SCAN+rVV10": -0.74, "PBEsol": -0.67, "LDA": -0.68, "HSE06": -0.75, "dielectric-dependent hybrid": -0.77, "methods_agree_on_the_sign": "yes"}}, "r²SCAN+rVV10_structure": {"cell_A": [[8.346, 0.0, 0.0], [0.0, 8.358, 0.0], [0.0, 0.0, 8.346]], "fractional_positions": {"Ba": "0.0023 0.9949 0.9977; 0.0023 0.9949 0.5023; 0.0023 0.5051 0.9977; 0.0023 0.5050 0.5023; 0.4977 0.9950 0.9977; 0.4977 0.9949 0.5023; 0.4977 0.5051 0.9977; 0.4977 0.5051 0.5023", "Zr": "0.2500 0.2500 0.2500; 0.2500 0.7500 0.2500; 0.7500 0.2500 0.2500; 0.7500 0.2500 0.7500; 0.7500 0.7500 0.2500; 0.7500 0.7500 0.7500", "Nb": "0.2500 0.2500 0.7500", "Sc": "0.2500 0.7500 0.7500", "O": "0.2500 0.2507 0.9919; 0.0015 0.2518 0.2500; 0.2482 0.0017 0.2493; 0.2500 0.2493 0.5081; 0.0081 0.2493 0.7500; 0.2506 0.0128 0.7506; 0.2500 0.7493 0.0002; 0.9998 0.7482 0.2500; 0.2518 0.4983 0.2507; 0.2500 0.7507 0.4998; 0.9998 0.7507 0.7500; 0.2494 0.4872 0.7494; 0.7500 0.2482 0.9985; 0.4985 0.2482 0.2500; 0.7518 0.0002 0.2518; 0.7500 0.2518 0.5015; 0.4919 0.2507 0.7500; 0.7493 0.0017 0.7482; 0.7500 0.7518 0.0002; 0.5002 0.7518 0.2500; 0.7482 0.4998 0.2482; 0.7500 0.7482 0.4998; 0.5002 0.7493 0.7500; 0.7507 0.4983 0.7518"}}, "notes_on_the_results": {"doubts": ["In r²SCAN+rVV10 a vibration is so flat that the space group, and the directions of any tilts or polarisation, aren't settled."]}, "run_times": ["a search with the learned potential PET-MAD (40 atoms): 185 s on 16 vCPUs (AMD EPYC).", "PBEsol relaxation in VASP, 3 runs (40 atoms): 384 to 758 s each on 32 vCPUs (AMD EPYC, Intel Xeon).", "PBEsol forces on displaced atoms in VASP, 10 runs (40 atoms): 1,125 to 5,465 s each on 32 vCPUs (AMD EPYC, Intel Xeon).", "r²SCAN+rVV10 relaxation in VASP, 3 runs (40 atoms): 2,163 to 2,571 s each on 32 vCPUs (AMD EPYC, Intel Xeon).", "PBEsol permittivity and Born charges by perturbation theory in VASP, 2 runs (40 atoms): 2,051 to 2,434 s each on 32 vCPUs (AMD EPYC, Intel Xeon).", "r²SCAN+rVV10 forces on displaced atoms in VASP, 5 runs (40 atoms): 1,074 to 1,941 s each on 32 vCPUs (AMD EPYC, Intel Xeon).", "LDA relaxation in VASP (40 atoms): 348 s on 32 vCPUs (Intel Xeon).", "LDA forces on displaced atoms in VASP, 4 runs (40 atoms): 360 to 2,124 s each on 32 vCPUs (AMD EPYC, Intel Xeon).", "r²SCAN+rVV10 relaxation under constant forces in VASP, 3 runs (40 atoms): 855 to 2,302 s each on 32 vCPUs (AMD EPYC, Intel Xeon).", "r²SCAN+rVV10 levels on a fine mesh in VASP (40 atoms): 1,502 s on 32 vCPUs (AMD EPYC).", "PBEsol relaxation under constant forces in VASP (40 atoms): 1,056 s on 32 vCPUs (Intel Xeon).", "PBEsol levels on a fine mesh in VASP, 2 runs (40 atoms): 789 to 922 s each on 32 vCPUs (AMD EPYC, Intel Xeon).", "LDA permittivity and Born charges by perturbation theory in VASP (40 atoms): 2,895 s on 32 vCPUs (AMD EPYC).", "LDA relaxation under constant forces in VASP (40 atoms): 569 s on 32 vCPUs (Intel Xeon).", "LDA levels on a fine mesh in VASP (40 atoms): 530 s on 32 vCPUs (AMD EPYC).", "HSE06 single point in VASP (40 atoms): 1,007 s on 32 vCPUs (AMD EPYC).", "dielectric-dependent hybrid single point in VASP (40 atoms): 938 s on 32 vCPUs (AMD EPYC)."]}